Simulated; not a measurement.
{"property": "core-level binding energies and their shifts (XPS)", "surface": "bare Ge(100), with buckled dimers (p(2×2))", "species": "pyridine (pyridine), adsorbed whole. Its N is bonded to 1 Ge of the surface.", "structure_from": "r²SCAN+rVV10 in our DFT code relaxed it, after a search with a learned potential. It's the lowest structure found in which the adsorbate stays whole, and its reactions, which may lead lower, weren't searched for. In that functional it lies at -1.55 eV from the clean slab and the free adsorbate.", "series": ["Core levels after adsorption of aromatic rings on bare Ge(100), with buckled dimers (p(2×2)), changing the ring", "Core levels after adsorption of pyridine on the bare (100) faces of group IV, changing the crystal", "Core levels after adsorption of pyridine on Ge(100), changing how the surface is ended"], "slab": "The slab was cut from the bulk crystal, with 7 atomic layers and an H-capped back. The lowest 2 layers and their H are held. Here its cell has 56 Ge, 21 H, 5 C and N in all, on 1.28 nm², which makes 0.78 of the added species per nm². The p(2×2) buckling stands in for the real face's closely related c(4×2).", "definition": "A binding energy is the energy that takes one electron out of that atom's core shell, with the other electrons relaxed and the nuclei held, as in the main line of an X-ray photoelectron spectrum (XPS). It counts from the clean face's vacuum level, with the substrate's own lines held where they are on the clean face, as spectra are aligned in practice. A measured spectrum counts from the sample's Fermi level, and so lies several eV lower, so it's the distances between the lines here, the substrate's included, that compare with one. A shift is this line less the other, so that a positive one is a higher binding energy. Its initial-state part is the change in the depth of the shell's Kohn–Sham level without a hole, and its final-state part is the rest, which is negative where the hole is better screened. Satellites, multiplets and vibrations are left out.", "method": "Plane-wave PAW DFT in VASP 6.6.1, in r²SCAN, HSE06 and PBEsol, all on that one structure, with a cutoff of 450 eV, real-space projectors, Gaussian smearing of 0.05 eV, a shifted 2×2 mesh, and the Coulomb kernel cut off across the vacuum. The PAW files are Ge_d, H, C and N_GW. Each energy is the difference of two self-consistent total energies, with and without the hole (ΔSCF). The hole is spherical and has no spin, and the rest of the core is frozen. The runs have no spin. The electron leaves the slab. Our own classical correction turns the thin slab, with a hole in every cell, into a thick solid with one hole. It treats the hole as a charge in a layered dielectric (after Komsa and Pasquarello, Phys. Rev. Lett. 110, 095505, 2013), whose permittivity is the slab's own answer to a field in r²SCAN. With a hole the bands' fillings are held, with few or no empty bands, so VASP's warnings of too few bands and of their order are expected. The energy is minimised until a step gains under 3 meV, or for at most 16 steps (twice, if those still gain over 30), in PBEsol from the ground state's orbitals, and then in each other functional from the last one's. That aims at the state which grows out of the ground state, though where the hole pulls an empty level down, electrons can drift into it. Ge's 3d shell is in the valence, so a hole in its 3p shell stands in for one in 3d. HSE06 took one point of that mesh, plus r²SCAN's change from there to the whole mesh. Charges are Bader's, from critic2, and count the hole's own. They're only a rough guide to a shift, since a hole makes its atom's basin swell, and the border between two atoms of one element moves easily. So a species' gain of Bader electrons overstates what the hole draws from the slab, most of all where its atom is bonded to the surface. A bond here is a distance within about 0.4 Å of the sum of two covalent radii.", "scale": "The calculation gives only differences, so each functional is made to match one measured line of each element, which no shift depends on: N 1s at 405.52 eV in NH3 gas (as given by Jana and Herbert, 2023); C 1s at 290.84 eV in CH4 gas (as given by Wang and Chong, 2025); Ge 3d5/2 at 36.85 eV in GeH4 gas (our estimate from the unresolved doublet's 36.9 eV in Perry and Jolly, 1973, on a later calibration).", "known_errors": "Our lab check was on bare and ended faces of Si, Ge, diamond and SiC, small organic molecules on Si and Ge, and bare III–V faces. r²SCAN missed 31 measured shifts between two lines of one element in one sample by 0.12 eV on average, or 25% of their mean size (HSE06 by 0.12 eV and PBEsol by 0.14 eV), and by 0.6 at most, and had the right sign in 24 of the 25 of 0.2 eV or more. It missed 6 distances between lines of unlike elements by 0.17 eV on average, or 0.06% (HSE06 by 0.16 eV and PBEsol by 0.24 eV), and by 0.3 at most. In a change of those from one species or surface to another it missed by 0.23 eV, or 25% of the changes' mean size. That met our own marks. On the molecules by which we chose the PAW files, r²SCAN's shifts differed on average from those of all-electron PySCF, whose whole core relaxes, by 0.04 eV for N (1%; 8 molecules; 0.02 eV in the final-state part alone), 0.05 eV for C (1%; 10 molecules; 0.03 eV in the final-state part alone) and 0.04 eV for Ge (1%; 5 molecules; 0.10 eV in the final-state part alone). In tests on a few insulators and semiconductors, a line moved by 0.03 eV on average and 0.16 at most with the holes twice as far apart, at the same coverage (21 holes, in PBEsol); by 0.03 eV on average and 0.10 at most with a thicker slab (9 holes, in PBEsol); by 0.01 eV on average and 0.08 at most with a finer k-mesh (15 holes, in PBEsol); by 0.03 eV on average and 0.13 at most with a cutoff of 600 eV and exact projectors (9 holes, in r²SCAN). No shift of a surface species from a free molecule was checked against measurements, and such a one also has the error of the face's vacuum level. The lines are for this coverage, and include the field of the species in the other cells. In three PBEsol tests outside metals, a quarter of the coverage moved a line by 0.14 to 0.37 eV, or 14 to 27% of the species' change to the vacuum level. A line also depends on its structure: bonds 0.02 Å shorter moved one molecule's Hf 4f by 0.22 eV.", "substrate": {"about": "Its own lines are of a hole on one atom near the clean slab's middle, which is only 4 Å under its outermost atoms, moved by their initial-state shifts to the mean of that element's atoms there.", "binding_energy_eV": {"Ge 3d5/2": {"r²SCAN": 33.8, "HSE06": 33.82, "PBEsol": 33.82}}, "standard_deviation_of_those_atoms'_levels_in_r²SCAN_eV": {"Ge": 0.07}, "electronic_permittivity_in_the_slab's_middle_in_r²SCAN": 15.6, "change_of_the_vacuum_level_from_the_clean_face's_in_r²SCAN_eV": -1.17}, "lines": [{"line": "N 1s", "atom": "N1", "which_is": "N in pyridine, bonded to 2 C, and to Ge of the surface", "atoms_like_it_with_itself": 1, "bond_lengths_ang": {"C": [1.34, 1.34], "surface Ge": [2.04]}, "height_over_the_clean_face's_outermost_heavy_atom_ang": 1.2, "rerun": "So r²SCAN and HSE06 were run again from r²SCAN's own ground state, which stops sooner, with less of that transfer, and those are the values here. Where a transfer is real, the first value may be the better one. PBEsol's correction for the images takes the new dipole too. At first r²SCAN gave 404.85 eV.", "doubt": "Its energy was slow to settle, probably as electrons drifted into a level that the hole pulls down. So every functional's value may include some or all of that transfer, and a measured line may be split, or lie higher. ", "binding_energy_eV": {"r²SCAN": 405.08, "HSE06": 405.14, "PBEsol": 405.01}, "shifts": [{"from": "free pyridine's N bonded to 2 C", "eV": {"r²SCAN": 0.5, "HSE06": 0.53, "PBEsol": 0.33}, "initial-state_part_in_r²SCAN_eV": 3.12, "final-state_part_in_r²SCAN_eV": -2.62}], "in_r²SCAN": {"bader_charge_without_and_with_the_hole_e": [-1.37, -1.25], "species'_gain_of_bader_electrons_with_the_hole": 0.5, "correction_for_the_hole's_images_already_included_eV": 2.55}}, {"line": "C 1s", "atom": "C2", "which_is": "C in pyridine, bonded to H, N and C", "atoms_like_it_with_itself": 2, "bond_lengths_ang": {"H": [1.08], "N": [1.34], "C": [1.38]}, "height_over_the_clean_face's_outermost_heavy_atom_ang": 2.1, "doubt": "Its energy was slow to settle, probably as electrons drifted into a level that the hole pulls down. So every functional's value may include some or all of that transfer, and a measured line may be split, or lie higher. ", "binding_energy_eV": {"r²SCAN": 290.63, "HSE06": 290.8, "PBEsol": 290.5}, "shifts": [{"from": "free pyridine's C bonded to H, N and C", "eV": {"r²SCAN": -0.7, "HSE06": -0.59, "PBEsol": -0.89}, "initial-state_part_in_r²SCAN_eV": 1.95, "final-state_part_in_r²SCAN_eV": -2.65}], "in_r²SCAN": {"bader_charge_without_and_with_the_hole_e": [0.4, -0.75], "species'_gain_of_bader_electrons_with_the_hole": 0.57, "correction_for_the_hole's_images_already_included_eV": 2.48}}, {"line": "C 1s", "atom": "C3", "which_is": "C in pyridine, bonded to H and 2 C", "atoms_like_it_with_itself": 3, "bond_lengths_ang": {"H": [1.08], "C": [1.38, 1.39]}, "height_over_the_clean_face's_outermost_heavy_atom_ang": 3.3, "doubt": "Its energy was slow to settle, probably as electrons drifted into a level that the hole pulls down. So every functional's value may include some or all of that transfer, and a measured line may be split, or lie higher. ", "binding_energy_eV": {"r²SCAN": 290.33, "HSE06": 290.45, "PBEsol": 290.29}, "shifts": [{"from": "free pyridine's C bonded to H and 2 C (the one at 290.70 eV in r²SCAN, 1.39 and 1.39 Å from its heavy neighbours)", "eV": {"r²SCAN": -0.37, "HSE06": -0.29, "PBEsol": -0.51}, "initial-state_part_in_r²SCAN_eV": 1.69, "final-state_part_in_r²SCAN_eV": -2.06}], "in_r²SCAN": {"bader_charge_without_and_with_the_hole_e": [0.11, -1.23], "species'_gain_of_bader_electrons_with_the_hole": 0.44, "range_of_the_like_atoms'_initial-state_shifts_from_this_one_eV": [-0.06, 0.21], "correction_for_the_hole's_images_already_included_eV": 2.73}}, {"line": "Ge 3d5/2", "atom": "Ge4", "which_is": "surface Ge bonded to 3 Ge, and to N of the species", "atoms_like_it_with_itself": 1, "bond_lengths_ang": {"Ge": [2.47, 2.47, 2.57], "species N": [2.04]}, "height_over_the_clean_face's_outermost_heavy_atom_ang": -0.6, "binding_energy_eV": {"r²SCAN": 34.16, "HSE06": 34.22, "PBEsol": 34.14}, "shifts": [{"from": "the substrate's own line", "eV": {"r²SCAN": 0.36, "HSE06": 0.4, "PBEsol": 0.32}, "initial-state_part_in_r²SCAN_eV": 0.22, "final-state_part_in_r²SCAN_eV": 0.14}], "in_r²SCAN": {"bader_charge_without_and_with_the_hole_e": [0.29, 0.11], "correction_for_the_hole's_images_already_included_eV": 2.29}}], "agreement_of_the_functionals": {"shifts_whose_sign_they_agree_on": 4, "shifts_whose_sign_they_disagree_on": 0, "their_mean_span": "0.20 eV, or 42% of the shifts' mean size"}, "clean_face's_top_atoms'_binding_energies_in_r²SCAN_eV": ["Ge bonded to 3 Ge, 0.0 Å deep: 33.29", "Ge bonded to 4 Ge, 1.6 Å deep: 33.65", "Ge bonded to 3 Ge, 0.8 Å deep: 33.86"], "structure": {"about": "In Å, with z along the outward normal. The atoms with lines are numbered, and the rest of the species and the slab's nearest atoms follow.", "cell_ang": [[11.313, 0.0, 0.0], [0.0, 11.313, 0.0], [0.0, 0.0, 25.0]], "atoms": ["N1 0.00 0.00 0.00", "C2 0.95 0.25 0.92", "C3 0.64 0.84 2.13", "Ge4 0.58 -0.72 -1.82", "C -0.68 1.19 2.39", "C -1.65 0.93 1.43", "C -1.28 0.34 0.25", "H -0.95 1.66 3.33", "H -2.69 1.19 1.58", "H -1.99 0.12 -0.54", "H 1.95 -0.05 0.66", "H 1.43 1.04 2.84", "Ge -1.45 -1.67 -2.85", "Ge 1.54 1.31 -2.85", "Ge 2.35 -2.48 -1.19", "Ge 3.22 2.28 -1.24", "Ge -3.33 3.19 -1.23", "Ge -0.04 -2.92 -4.42", "Ge 2.80 -0.08 -4.42", "Ge -4.26 1.47 -2.82", "Ge -2.42 -3.35 -1.22"]}, "run_times": ["the ground state of a slab in VASP, in PBEsol and then r²SCAN, with its answer to a field (83 atoms): 941 s on 16 vCPUs (AMD EPYC).", "the ground state of a slab in VASP, in PBEsol and then r²SCAN and then HSE06 (83 atoms): 2,199 s on 16 vCPUs (AMD EPYC).", "a core hole of a slab in VASP, in PBEsol and then r²SCAN, 4 runs (83 atoms): 441 to 884 s each on 16 vCPUs (AMD EPYC, Intel Xeon).", "a core hole of a slab in VASP, in PBEsol and then r²SCAN and then HSE06, 4 runs (83 atoms): 1,295 to 4,099 s each on 16 vCPUs (AMD EPYC).", "a core hole of a slab in VASP, in r²SCAN (83 atoms): 957 s on 16 vCPUs (Intel Xeon).", "a core hole of a slab in VASP, in r²SCAN and then HSE06 (83 atoms): 2,322 s on 16 vCPUs (AMD EPYC)."]}